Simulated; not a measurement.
{"formula": "C14H9Cl2N", "space_group": "P-1", "property": "spin–orbit splittings at the band edges", "method": {"name": "r²SCAN with spin–orbit coupling", "program": "dft", "known_error": "In our tests on 11 semiconductors with no atom heavier than tellurium, r²SCAN's split-off energies were typically 5% under the measured ones (in Carrier and Wei, arXiv:cond-mat/0403409), while its gaps are usually too narrow, and its spin splittings have had only one test against measurement (Sakano et al., arXiv:1205.3005)."}, "notes": ["The bands, and so the gap, were made self-consistent with spin–orbit coupling, with no atom moved.", "The crystal has an inversion, which with time reversal keeps every level twofold, so no band's spins are split.", "Coordinates of k are in the reciprocal axes of the conventional cell.", "The remaining notes are on the crystal's structure and ground state.", "In a crystal of molecules, the gap in r²SCAN+rVV10 was typically 35 to 45% narrower than by G₀W₀ in our tests."], "structure": {"cell": {"a": 6.801, "b": 8.074, "c": 10.525, "alpha": 78.08, "beta": 76.53, "gamma": 85.67}, "sites": [["C", "2i", 0.0116, 0.1778, 0.3211], ["C", "2i", 0.0451, 0.2487, 0.5317], ["C", "2i", 0.0784, 0.3113, 0.7271], ["C", "2i", 0.0947, 0.1065, 0.208], ["C", "2i", 0.1153, 0.61, 0.2465], ["C", "2i", 0.1308, 0.1775, 0.4156], ["C", "2i", 0.154, 0.6802, 0.4519], ["C", "2i", 0.1886, 0.7504, 0.6579], ["C", "2i", 0.1962, 0.5328, 0.128], ["C", "2i", 0.2297, 0.6087, 0.339], ["C", "2i", 0.2685, 0.682, 0.5488], ["C", "2i", 0.2888, 0.0383, 0.1888], ["C", "2i", 0.3284, 0.1082, 0.3934], ["C", "2i", 0.4065, 0.0394, 0.282], ["H", "2i", 0.003, 0.1066, 0.1363], ["H", "2i", 0.0794, 0.482, 0.0933], ["H", "2i", 0.2761, 0.7511, 0.7316], ["H", "2i", 0.312, 0.4357, 0.1453], ["H", "2i", 0.3503, 0.9822, 0.1022], ["H", "2i", 0.3812, 0.5519, 0.3236], ["H", "2i", 0.4223, 0.6301, 0.5319], ["H", "2i", 0.4168, 0.1095, 0.4662], ["H", "2i", 0.442, 0.017, 0.7323], ["N", "2i", 0.1573, 0.2462, 0.6227], ["Cl", "2i", 0.2292, 0.2986, 0.8434], ["Cl", "2i", 0.3224, 0.6908, 0.9882]], "relaxed_in": "r²SCAN+rVV10", "starting_structure": "a measured one from the Crystallography Open Database"}, "values": {"r²SCAN_gap_without_the_coupling_eV": 2.69, "r²SCAN_gap_with_the_coupling_eV": 2.69, "valence_top_at": "Γ", "conduction_bottom_at": "near k = (0.5, 0.21, 0.08)", "valence_spin_splitting_meV": 0, "valence_spin_splitting_coefficient_α_eV_Å": 0, "conduction_spin_splitting_meV": 0, "conduction_spin_splitting_coefficient_α_eV_Å": 0}, "ground_state": {"method": "r²SCAN+rVV10", "program": "dft", "energy_above_hull_meV_per_atom": 222, "magnetic_order": "none"}, "notes_on_the_results": {"notes": ["Without the coupling, neither edge is a threefold level that lies clear of the other bands, so no split-off energy is given.", "The remaining notes are on the crystal's structure and ground state.", "Its volume ends 6% smaller than in the measured structure from which it began. The calculation leaves out thermal and zero-point expansion."]}, "run_times": {"this_property": ["r²SCAN single point, 2 runs (52 atoms): 8 s (24 k-points) and 16 s (84 k-points) on 16 vCPUs (AMD EPYC).", "r²SCAN single point with band energies, 3 runs (52 atoms, 24 k-points): from 9 s (bands at 15 k-points) to 17 s (bands at 81 k-points) on 16 vCPUs (AMD EPYC), summing to 41 s.", "r²SCAN+SOC single point with band energies (52 atoms, 24 k-points, with a search for the band edges over many further k-points): 26 s on 16 vCPUs (AMD EPYC).", "Together these used 24 vCPU-minutes."]}}